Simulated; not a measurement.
{"formula": "Ni3C", "space_group": "P6_322", "property": "electric field gradients and quadrupole couplings", "method": {"name": "r²SCAN", "program": "our DFT code", "known_error": "In our tests on 74 crystals, 83 quadrupole couplings of various elements lay typically 10% from the measured ones, and within 25% four times in five, though small ones can be far off."}, "notes": ["The gradients are for atoms at rest. Vzz is the tensor's principal value of largest size. A coupling is the size of eQVzz/h, for the isotope's tabulated quadrupole moment Q (Stone, IAEA, INDC(NDS)-0833, 2021).", "The gradient at Ni is less sure than the known error says. In our repeats of gradients over 0.3 × 10²¹ V/m² that passed our other checks, our DFT code's and VASP's sizes differed by over a quarter at 17 of 48 sites of Ni and 12 of 44 of Ir, against 4% of all others."], "caution": "Some of these results are doubtful; see the notes after them.", "values": {"sites": {"Ni": {"Vzz_1e21_V_per_m2": 3.9, "asymmetry": 0.39, "Vzz_axis": "at 26° to its shortest bond (to C)", "isotope": "61Ni", "quadrupole_coupling_size_MHz": 15.3, "highest_NQR_line_MHz": 7.84}, "C": {"Vzz_1e21_V_per_m2": 0.21, "asymmetry": 0.0}}}, "structure": {"cell": {"a": 4.538, "c": 4.285}, "sites": [["Ni", "6g", 0.324, 0, 0], ["C", "2c", "1/3", "2/3", 0.25]], "relaxed_in": "r²SCAN", "starting_structure": "a guess, made by putting other elements into another crystal's structure, and relaxing or resizing it with learned potentials"}, "ground_state": {"method": "r²SCAN", "program": "our DFT code", "energy_above_hull_meV_per_atom": 78, "magnetic_order": "none"}, "notes_on_the_results": {"notes": ["By Löwdin's projections, Ni's d orbitals hold 8.79 electrons, and dxy + dx²−y² − (dxz + dyz)/2 − dz² is +0.33, with z along the axis of Vzz. These counts move charge from anions to cations, so they compare only between sites with like neighbours, and to about 0.03 electron. A positive imbalance makes Vzz more positive, but uneven p orbitals, which aren't counted, often outweigh it.", "At C, a coarser mesh of k-points may change the gradient by up to a quarter, or by 0.04 × 10²¹ V/m² where it is small."]}, "run_times": {"this_property": ["Our DFT code, r²SCAN single point with electric field gradients (8 atoms, 6,156 k-points): 20 s on 16 vCPUs (AMD EPYC).", "Our DFT code, r²SCAN single point with electric field gradients (8 atoms, 2,940 k-points): 37 s on 4 vCPUs (AMD EPYC).", "Our DFT code, r²SCAN single point (8 atoms, 1,452 k-points): 31 s on 4 vCPUs (AMD EPYC).", "Together these used 9.9 vCPU-minutes."]}}